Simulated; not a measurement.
{"formula": "Ba3(SH)4S", "space_group": "P-3m1", "property": "refractive index and optical absorption", "method": {"name": "r²SCAN+rVV10 by independent particles, moved to HSE06's gap, without excitons, local fields, phonons or spin–orbit coupling", "program": "dft", "known_error": "In our tests on 54 crystals with direct gaps over 1.2 eV, it missed the refractive index measured below the gap by 3% on average, while Abbe numbers were about a quarter too high, and absorption near the edge was often only half the measured."}, "notes": ["Local fields would lower the index and the absorption most for light polarised perpendicular to its layers. In our tests on four layered semiconductors, that index less the one within the layers was 0.2 to 0.6 too high, so a large birefringence may be half the real one, and a small one many times too small or of the wrong sign.", "The onsets share the error of HSE06's gap. In our tests on 150 semiconductors to which it gave 1 to 4 eV, HSE06 missed the measured gap by 0.3 eV on average, and was up to about 1 eV too narrow in ionic ones.", "The remaining notes are on the crystal's structure and ground state.", "The gap in r²SCAN+rVV10 is typically 20 to 30% too narrow, by our tests."], "structure": {"cell": {"a": 4.792, "c": 15.851}, "sites": [["Ba", "1a", 0, 0, 0], ["Ba", "2d", "1/3", "2/3", 0.3882], ["H", "2d", "1/3", "2/3", 0.1776], ["H", "2d", "1/3", "2/3", 0.7905], ["S", "1b", 0, 0, 0.5], ["S", "2d", "1/3", "2/3", 0.093], ["S", "2d", "1/3", "2/3", 0.7058]], "relaxed_in": "r²SCAN+rVV10", "starting_structure": "a calculated one, made by putting other elements into a structure from the Materials Project or the Crystallography Open Database and relaxing it with the learned potential PET-OMat"}, "values": {"refractive_index_at_long_wavelengths": 1.86, "electronic_permittivity": 3.47, "refractive_index_at_589_nm": 1.92, "refractive_index_at_589_nm_by_polarisation": {"across c": 1.94, "along c": 1.89}, "birefringence_at_long_wavelengths": 0.035, "birefringence_at_589_nm": 0.05, "abbe_number": 21, "onset_of_direct_absorption_at_1_per_μm_eV": 4.02, "onset_above_band_gap_eV": 0.18, "onset_of_direct_absorption_at_10_per_μm_eV": 4.12, "direct_absorption_at_589_nm_per_μm": 0, "efficiency_of_an_ideal_solar_cell_0.5_μm_thick_by_direct_absorption_percent": 0.0}, "ground_state": {"method": "r²SCAN+rVV10", "program": "dft", "energy_above_hull_meV_per_atom": 83, "magnetic_order": "none"}, "notes_on_the_results": {"notes": ["Every transition is moved up by 0.70 eV, which makes the least direct gap 4.02 eV, as in HSE06. The band gap in HSE06 is 3.84 eV, and without phonons nothing is absorbed between the two.", "The transition across r²SCAN+rVV10's least direct gap, at M, is allowed: its Kane energy 2|p|²/m is 1.11 eV, as a mean over polarisations (1.4 across c and 0.60 along c). That is summed over the 2 transitions within about 0.03 eV of the lowest.", "Up to 11 eV, the mean ε₂, smoothed by 0.1 eV, has peaks of 2.5 at 5.3 eV, 4.9 at 7.7 eV and 4.3 at 8.4 eV."]}, "run_times": {"this_property": ["HSE06 single point with band energies (12 atoms, 36 k-points, bands at 4 k-points): 22 s on 16 vCPUs (Intel Xeon).", "r²SCAN+rVV10 single point with independent-particle optics (12 atoms, 72 k-points, 105 bands, k·p interpolation between the k-points): 35 s on 4 vCPUs (Intel Xeon).", "r²SCAN+rVV10 single point with independent-particle optics (12 atoms, 72 k-points, 1 k-point for the optics, 40 empty bands): 24 s on 4 vCPUs (Intel Xeon).", "Together these used 9.8 vCPU-minutes."]}}